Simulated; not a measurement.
{"formula": "Ag6Ge2O7", "space_group": "P2_1", "property": "a calculation that gave no result", "of": {"calculation": "the study of a defect", "settings": {"put": "vacancy", "on": "Ge", "light": true}}, "method": {"name": "the study of a defect, for the crystal as relaxed in r²SCAN", "program": "VASP 6.6.1"}, "notes": ["The remaining notes are on the crystal's structure and ground state.", "r²SCAN puts Cu's and Ag's filled d levels too high, so such a compound's gap is typically 0.8 to 1.5 eV too narrow, and can close."], "caution": "The crystal's structure or ground state is in some doubt; see the notes after the results.", "structure": {"cell": {"a": 5.397, "b": 10.104, "c": 15.996, "beta": 90.42}, "sites": [["Ag", "2a", 0.1911, -0.0048, 0.1735], ["Ag", "2a", 0.2026, 0.3278, 0.5734], ["Ag", "2a", 0.2284, 0.2889, 0.0844], ["Ag", "2a", 0.2202, 0.9861, 0.678], ["Ag", "2a", 0.2019, 0.7812, 0.8123], ["Ag", "2a", 0.1977, 0.7715, 0.5511], ["Ag", "2a", 0.2205, 0.4987, 0.4234], ["Ag", "2a", 0.2214, 0.5286, 0.7055], ["Ag", "2a", 0.2418, 0.7828, 0.3479], ["Ag", "2a", 0.2018, 0.7288, 0.0143], ["Ag", "2a", 0.2198, 0.5, 0.1958], ["Ag", "2a", 0.3215, 0.4793, 0.9241], ["Ge", "2a", 0.211, 0.2513, 0.7956], ["Ge", "2a", 0.2554, 0.0344, 0.9351], ["Ge", "2a", 0.2706, 0.0549, 0.4702], ["Ge", "2a", 0.2766, 0.2389, 0.3045], ["O", "2a", -0.0008, 0.1672, 0.7311], ["O", "2a", 0.053, 0.3425, 0.8742], ["O", "2a", 0.0503, 0.7288, 0.6895], ["O", "2a", 0.0545, 0.5501, 0.5427], ["O", "2a", 0.0692, 0.5388, 0.0683], ["O", "2a", 0.3652, 0.1193, 0.5662], ["O", "2a", 0.3778, 0.097, 0.028], ["O", "2a", 0.3569, 0.8695, 0.9236], ["O", "2a", 0.393, 0.1684, 0.2137], ["O", "2a", 0.3714, 0.4056, 0.3119], ["O", "2a", 0.3882, 0.8948, 0.4554], ["O", "2a", 0.3835, 0.1249, 0.8494], ["O", "2a", 0.4093, 0.1563, 0.3917], ["O", "2a", 0.4175, 0.3509, 0.7411]], "relaxed_in": "r²SCAN", "starting_structure": "a measured one from the Crystallography Open Database"}, "ground_state": {"method": "r²SCAN", "program": "our DFT code", "energy_above_hull_meV_per_atom": 17, "magnetic_order": "none"}, "notes_on_the_results": {"notes": ["The permittivity, which a charged cell's correction needs, couldn't be calculated. A run of the perturbation theory didn't finish.", "The remaining notes are on the crystal's structure and ground state.", "The crystal's relaxation moved far from the starting structure."]}, "run_times": {"this_calculation": ["Our DFT code, r²SCAN single point (60 atoms, 12 k-points): 17 s on 16 vCPUs (AMD EPYC).", "Our DFT code, HSE06 single point with band energies (60 atoms, 6 k-points, bands at 1 k-point): 6.0 min on 32 vCPUs (Intel Xeon).", "Our DFT code, r²SCAN single point with band energies (60 atoms, 30 k-points, bands at 4 k-points): 87 s on 16 vCPUs (Intel Xeon).", "Our DFT code, r²SCAN DFPT permittivity and Born charges with their ground state (60 atoms, 18 k-points): 44 min on 16 vCPUs (AMD EPYC).", "Our DFT code, r²SCAN DFPT Γ-point phonons with their ground state, unfinished (60 atoms, 18 k-points): 20 h on 16 vCPUs (Intel Xeon)."]}}